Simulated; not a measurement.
{"formula": "Ag3InGa2Se6", "space_group": "I-4", "property": "a calculation that gave no result", "of": {"calculation": "the electrons' response", "settings": {"functional": "hse06"}}, "method": {"name": "the electrons' response in HSE06, for the crystal as relaxed in r²SCAN+rVV10", "program": "dft"}, "notes": ["The remaining notes are on the crystal's structure and ground state.", "r²SCAN+rVV10 puts Cu's and Ag's filled d levels too high, so such a compound's gap is typically 0.6 to 1.1 eV too narrow, and can close."], "structure": {"cell": {"a": 6.027, "c": 33.686}, "sites": [["Ag", "2a", 0, 0, 0], ["Ag", "2c", 0, 0.5, 0.25], ["Ag", "4e", 0, 0, 0.3364], ["Ag", "4f", 0, 0.5, 0.5798], ["In", "4e", 0, 0, 0.166], ["Ga", "2b", 0, 0, 0.5], ["Ga", "2d", 0, 0.5, 0.75], ["Ga", "4f", 0, 0.5, 0.0804], ["Se", "8g", 0.2189, 0.2512, 0.46], ["Se", "8g", 0.229, 0.2606, 0.1204], ["Se", "8g", 0.2341, 0.2666, 0.7904]], "relaxed_in": "r²SCAN+rVV10", "starting_structure": "a calculated one from the Materials Project"}, "ground_state": {"method": "r²SCAN+rVV10", "program": "dft", "energy_above_hull_meV_per_atom": 1, "magnetic_order": "none"}, "notes_on_the_results": {"notes": ["It was stopped before it finished."]}, "run_times": {"this_calculation": ["HSE06 single point (24 atoms, 25 k-points): 2.0 min on 16 vCPUs (AMD EPYC).", "HSE06 DFPT permittivity and Born charges with their ground state, unfinished (24 atoms, 25 k-points): 10 h on 32 vCPUs (AMD EPYC).", "Together these used 321 vCPU-hours."]}}